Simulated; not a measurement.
{"formula": "NaBH4", "space_group": "P4_2/nmc", "property": "refractive index and optical absorption", "method": {"name": "r²SCAN by independent particles, moved to HSE06's gap, without excitons, local fields, phonons or spin–orbit coupling", "program": "dft", "known_error": "In our tests on 54 crystals with direct gaps over 1.2 eV, it missed the refractive index measured below the gap by 3% on average, while Abbe numbers were about a quarter too high, and absorption near the edge was often only half the measured."}, "notes": ["The onsets share the error of HSE06's gap. In our tests on 19 crystals other than halides to which it gave over 6 eV, HSE06 missed the measured gap, mostly an edge of absorption, by 0.65 eV on average, and was usually too narrow.", "Coordinates of k are in the reciprocal axes of the conventional cell.", "The remaining notes are on the crystal's structure and ground state.", "The gap in r²SCAN is typically 20 to 30% too narrow, by our tests."], "structure": {"origin_choice": 2, "cell": {"a": 4.294, "c": 5.802}, "sites": [["Na", "2a", 0.75, 0.25, 0.75], ["B", "2b", 0.75, 0.25, 0.25], ["H", "8g", 0.25, 0.5175, 0.6295]], "relaxed_in": "r²SCAN", "starting_structure": "a calculated one from the Materials Project"}, "values": {"refractive_index_at_long_wavelengths": 1.57, "electronic_permittivity": 2.45, "refractive_index_at_589_nm": 1.58, "refractive_index_at_589_nm_by_polarisation": {"across c": 1.59, "along c": 1.58}, "birefringence_at_long_wavelengths": 0.01, "birefringence_at_589_nm": 0.011, "abbe_number": 48, "onset_of_direct_absorption_at_1_per_μm_eV": 8.17, "onset_above_band_gap_eV": 0.55, "onset_of_direct_absorption_at_10_per_μm_eV": 8.44, "direct_absorption_at_589_nm_per_μm": 0, "efficiency_of_an_ideal_solar_cell_0.5_μm_thick_by_direct_absorption_percent": 0.0}, "measured": ["Measured on NaBH4 (Fm-3m): refractive index 1.547 (at 589 nm).", "Measured on NaBH4 (Fm-3m): refractive index 1.542 (at 589 nm, 298 K).", "Measured on NaBH4 (cubic, Fm-3m): refractive index 1.542 (at 589 nm)."], "ground_state": {"method": "r²SCAN", "program": "dft", "energy_above_hull_meV_per_atom": 0, "magnetic_order": "none"}, "notes_on_the_results": {"notes": ["Every transition is moved up by 0.78 eV, which makes the least direct gap 7.67 eV, as in HSE06. The band gap in HSE06 is 7.62 eV, and without phonons nothing is absorbed between the two.", "The transition across r²SCAN's least direct gap, at a point near k = (0, 0, 0.17), is weak: its Kane energy 2|p|²/m is 0.54 eV, as a mean over polarisations (0.82 across c and 0.00 along c). That is summed over the 2 transitions within about 0.03 eV of the lowest. The first transition at that point whose mean Kane energy is 1 eV or more lies 0.93 eV higher.", "Direct absorption that is under 1 per μm, but can still matter in a thick piece, begins at the least direct gap of 7.67 eV.", "The polarisations' onsets lie close together: their spread, from where one reaches 1 per μm to where all do, is 0.04 eV.", "Up to 15 eV, the mean ε₂, smoothed, has peaks of 5.7 at 9.0 eV, 5.4 at 9.8 eV, 5.3 at 10.7 eV and 1.5 at 14.7 eV."]}, "run_times": {"this_property": ["HSE06 single point with band energies (12 atoms, 54 k-points, bands at 7 k-points): 7 s on 16 vCPUs (AMD EPYC).", "r²SCAN single point with independent-particle optics, 2 runs (12 atoms, 150 k-points): 5 s (1 k-point for the optics, 23 empty bands) and 22 s (32 empty bands) on 4 vCPUs (AMD EPYC).", "Together these used 3.7 vCPU-minutes."]}}